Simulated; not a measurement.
{"what": "Modifying a surface, as before an etch: added HF, on bare MgO(100)", "coverage": "16 HF molecules in the cell, which is 11.4 per nm², or 1 for each (1×1) cell of the unreconstructed face", "series": "The coverage changes, through 1, 4, 8, 12, 16 and 24 in the cell.", "method": "Plane-wave PAW DFT in our DFT code, with a smooth cutoff centred on 570 eV, a Γ-centred 2×2 mesh, a dipole correction, and Gaussian smearing of 0.02 eV, extrapolated to zero. Slabs and gases were relaxed in r²SCAN+rVV10. RPBE, rev-vdW-DF2 and HSE06 are single points on the r²SCAN+rVV10 structures and lattice, and of those only rev-vdW-DF2 has dispersion. The cell keeps the untreated lattice, so a modified layer can be strained. Energies have no zero-point, thermal or spin–orbit terms, and none is a barrier. Each slab's energy had a search for lower electronic states, spin-polarised ones included (a lighter one in HSE06). Each gas is the lowest of a few shapes, in each functional's own lowest spin, which needn't be the measured ground state.", "starting_surface": "Mg₄₈O₄₈, over 140.8 Å². The slab was cut from the bulk crystal, with 3 planes, of which the lowest is held. Its back is bare and relaxed.", "search": "Basin hopping with short anneals, on the learned potentials PET-MAD-XS and PET-MAD-S (1.6), which have no spin, tried 32,174 structures, with the added atoms on the surface, in its bonds and beneath it. From the lowest, 200 more were tried on another learned potential. The lowest structures at a lower coverage (repeated at other sites), at a neighbouring coverage (after a further search) and with other added elements were also tried here, first on a learned potential. The surface's own atoms could move, but none was added or lost. A structure didn't count if a molecule had come off (but for a hydride that hydrogen bonds hold), if two like added atoms had bonded, if one lay among the held atoms, or if it stood over 6 Å above the starting top. DFT calculated 20 of them and relaxed 14, with PET-MAD-S choosing the optimiser's steps. The lowest in this cell needn't be the real surface's form, nor one that it can reach.", "known_errors": "This surface's values haven't been checked against measurements. On elemental metals, r²SCAN+rVV10 overbound 14 measured adatoms by a mean 12% of their bonds (0.41 eV), and RPBE erred by 5%. Against nine measured enthalpies of reactions among main-group gases, the bare electronic energies were off by a mean 2% (0.16 eV) in r²SCAN+rVV10, 8% in RPBE, 5% in rev-vdW-DF2 and 2% in HSE06. Against four of tungsten's fluorides, which also lack spin–orbit coupling, r²SCAN+rVV10 overbound by a mean 7% (0.9 eV). Removal energies haven't been checked against measurements, and aren't etch rates. They can jump by several eV between coverages, with how well the hole heals. Of about 1,600 whose remaining atoms another calculation also reached, a fifth were over 10% lower with the rest in its lowest known form. RPBE's removal energies can be far below the others'. In one test each on Si, TiN and HfO₂, relaxing the slabs in RPBE at its own volume raised them by 1, 5 and 19% (up to 0.65 eV), which closed under a fifth of that difference. A second search, twice as hard and from another seed, ended over 0.05 eV a cell above or below the first in 3 of 78 plain overlayers, and in 33 of 76 rebuilt layers. Those 33 differed by a median 3% of the mean reaction energy (0.04 eV), and four by over 10%. On the same structures and one k-point, VASP differed from our DFT code by a mean 0.7% in both 173 reaction energies (0.01 eV) and 100 removal energies (0.03 eV). Lower structures can still have been missed. A rebuilt layer's shift of levels depends on the structure that its search ended in, which all the methods share. In 76 such layers a second search moved it by a mean 22% (0.24 eV) in r²SCAN+rVV10, and by up to 2 eV, with a change of sign. It moved 78 plain overlayers' shifts by a mean 4%, and seven of those by 0.05 to 0.5 eV.", "lowest_structure_in_r²SCAN+rVV10": "Back bonds broken in the cell: 40. Added atoms that lie beneath a neighbour, other than H on N, O or a halogen: 0. Atoms other than H, N, O, S and halogens that lie over 1.2 Å from the starting places that they best match: 8 Mg (up to 3.2 Å; 8 lifted by over 1.5 Å, and at most 2.3). With so many moved, another matching of the atoms could give far fewer broken and new bonds. Still whole: 0 of the 16 HF. New bonds among the surface's own atoms: 8 Mg–O.", "reaction_energies_eV (negative is downhill)": [{"reaction": "HF(g) → HF(surface, split or whole)", "mean_from_the_starting_surface": {"r²SCAN+rVV10": -1.74, "RPBE": -1.34, "rev-vdW-DF2": -1.58, "HSE06": -1.56}, "methods_on_its_sign": "they agree", "mean_from_12_to_16_in_the_cell": {"r²SCAN+rVV10": -1.33, "RPBE": -1.22, "rev-vdW-DF2": -1.3, "HSE06": -1.21}}], "taking_off_an_atom": {"about": "The energy to take one atom of the surface into the gas, alone or with ligands from within 5 Å. PET-MAD-S ranked up to 12 unlike atoms that have enough within that reach, mostly with only their own and the nearest others, and DFT relaxed what the easiest of those left behind. That had no further search, so each value is an upper bound on its reaction's energy in this cell. A lone atom was taken from a modified site. Bonds and moves are net changes, since a like atom can drop into the hole. Only these products were tried.", "from_this_surface": [{"leaves_as": "MgF₂(g)", "its_unpaired_electrons_in_r²SCAN+rVV10": 0, "energy_eV": {"r²SCAN+rVV10": 5.67, "RPBE": 4.31, "rev-vdW-DF2": 5.08, "HSE06": 5.02}, "methods_on_the_sign": "they agree", "bonds_cut": {"Mg–F": 2, "Mg–O": 3}, "its_ligands": "It had 2 of its 2 ligands already.", "atoms_tried": 2, "largest_move_of_the_rest_Å": 1.35}, {"leaves_as": "H₂O(g)", "its_unpaired_electrons_in_r²SCAN+rVV10": 0, "energy_eV": {"r²SCAN+rVV10": 4.0, "RPBE": 3.16, "rev-vdW-DF2": 3.68, "HSE06": 3.64}, "methods_on_the_sign": "they agree", "bonds_cut": {"Mg–O": 3, "O–H": 1}, "its_ligands": "It had 1 of its 2 ligands, and took 1 from other atoms.", "atoms_tried": 2, "largest_move_of_the_rest_Å": 0.69}]}, "the_modified_layer": {"about": "All in r²SCAN+rVV10, as means over each group. For the surface's own atoms, two numbers are the values before and after the modification. Bonds are judged by distance. A back bond joins two of the starting surface's atoms, other than H and terminal groups, and counts as broken once it's 25% longer or another atom has gone into it. ICOHP (more negative for a stronger covalent bond, and not a bond energy) and the bond order ICOBI come from our DFT code's own, still provisional projection, and compare only between bonds of the same elements. Bader's charges are left out where their basins are in doubt. Löwdin's depend on the projection, and show only trends. An H on an anion can lie near enough to Mg to count as bonded to it, here and in the removals, which is only a contact.", "added_atoms": [{"atoms": "8 F, bonded to 3 Mg", "height_over_those_Å": 0.61, "Bader_charge_e": -0.91, "Löwdin_charge_e": -0.77, "F–Mg": {"length_Å": 2.004, "range_Å": [1.98, 2.07], "ICOHP_eV": -1.23, "ICOBI": 0.1}}, {"atoms": "8 F, bonded to 2 Mg", "height_over_those_Å": 0.4, "Bader_charge_e": -0.9, "Löwdin_charge_e": -0.79, "F–Mg": {"length_Å": 1.927, "ICOHP_eV": -1.45, "ICOBI": 0.13}}, {"atoms": "16 H, bonded to 1 O", "height_over_those_Å": 0.1, "Bader_charge_e": 0.6, "Löwdin_charge_e": 0.4, "H–O": {"length_Å": 0.965, "ICOHP_eV": -9.6, "ICOBI": 0.79}}], "lowest_and_highest_added_atom_over_the_starting_top_Å": [-0.09, 2.67], "mean_distance_to_the_nearest_like_added_atom_Å": {"F": 2.97, "H": 2.97}, "the_surface's_atoms": [{"atoms": "8 Mg, bonded to 1 F of the added atoms", "rise_Å": 0.0, "Bader_charge_e": [1.74, 1.75], "change_of_Löwdin_charge_e": 0.02, "back_bonds_an_atom": {"before": 6.0, "kept": 5.0, "broken": 1.0}, "kept_back_bonds": {"to": "O", "length_Å": [2.102, 2.109], "ICOHP_eV": [-1.41, -1.43], "ICOBI": [0.145, 0.152]}}, {"atoms": "8 Mg, bonded to 2 F of the added atoms", "rise_Å": 0.06, "Bader_charge_e": [1.74, 1.76], "change_of_Löwdin_charge_e": 0.03, "back_bonds_an_atom": {"before": 5.0, "kept": 3.0, "broken": 2.0, "new": {"O": 1.0}}, "kept_back_bonds": {"to": "O", "length_Å": [2.092, 2.068], "ICOHP_eV": [-1.34, -1.36], "ICOBI": [0.156, 0.133]}}, {"atoms": "8 lifted Mg, bonded to 2 F of the added atoms", "rise_Å": 2.26, "Bader_charge_e": [1.74, 1.77], "change_of_Löwdin_charge_e": 0.09, "back_bonds_an_atom": {"before": 5.0, "kept": 3.0, "broken": 2.0}, "kept_back_bonds": {"to": "O", "length_Å": [2.098, 2.042], "ICOHP_eV": [-1.41, -1.29], "ICOBI": [0.17, 0.139]}}, {"atoms": "8 O, bonded to 1 H of the added atoms", "rise_Å": 0.15, "Bader_charge_e": [-1.74, -1.5], "change_of_Löwdin_charge_e": 0.31, "back_bonds_an_atom": {"before": 5.0, "kept": 4.0, "broken": 1.0}, "kept_back_bonds": {"to": "Mg", "length_Å": [2.104, 2.126], "ICOHP_eV": [-1.45, -1.13], "ICOBI": [0.171, 0.111]}}, {"atoms": "8 lifted O, bonded to 1 H of the added atoms", "rise_Å": 2.1, "Bader_charge_e": [-1.74, -1.47], "change_of_Löwdin_charge_e": 0.3, "back_bonds_an_atom": {"before": 5.0, "kept": 2.0, "broken": 3.0, "new": {"Mg": 1.0}}, "kept_back_bonds": {"to": "Mg", "length_Å": [2.098, 2.025], "ICOHP_eV": [-1.41, -1.36], "ICOBI": [0.17, 0.148]}}], "broken_back_bonds_in_the_cell": 40}, "levels_eV": {"about": "The edges are the highest filled and lowest empty levels on the mesh, from the vacuum over the top face. The whole slab's are often states of its untreated back, so the upper half's take only levels with a third or more of their weight above about the starting slab's middle, and can jump by 1 eV or more as a level crosses that share. They are a thin slab's, which may be surface states, and aren't the bulk's ionisation energy or electron affinity.", "edges": {"r²SCAN+rVV10": {"before": {"whole_slab": [-5.46, -1.36], "upper_half": [-5.46, -1.36]}, "after": {"whole_slab": [-5.57, -1.35], "upper_half": [-6.0, -1.03]}}, "HSE06": {"before": {"whole_slab": [-6.11, -1.23], "upper_half": [-6.11, -1.23]}, "after": {"whole_slab": [-6.33, -1.29], "upper_half": [-6.77, -1.0]}}}, "rise_of_the_vacuum_level_over_the_held_atoms'_potential": {"r²SCAN+rVV10": 0.06, "RPBE": 0.09, "rev-vdW-DF2": 0.03, "HSE06": 0.17}}, "other_structures": {"others_that_r²SCAN+rVV10_relaxed_to_within_0.01_to_0.2_eV_a_cell": 4, "some_with_other_sites_or_bonds (which needn't be the next lowest)": [{"r²SCAN+rVV10_energy_above_this_one_eV_a_cell": 0.24, "added_atoms": "16 H bonded to 1 O; 9 F bonded to 3 Mg; 7 F bonded to 2 Mg. Broken bonds of the surface's own: 40. New ones: 7."}, {"r²SCAN+rVV10_energy_above_this_one_eV_a_cell": 9.48, "added_atoms": "16 F bonded to 1 H and 1 Mg; 8 H bonded to 1 O; 8 H bonded to 2 F. Broken bonds of the surface's own: 0."}]}, "structure": {"about": "Relaxed in r²SCAN+rVV10, in Cartesian Å, and without its 32 deepest atoms.", "cell": [[11.866, 0.0, 0.0], [0.0, 11.866, 0.0], [0.0, 0.0, 24.0]], "added": ["F 8.88 11.41 8.91", "F 5.91 11.41 8.91", "F 11.85 11.41 8.91", "F 2.95 11.41 8.91", "F 11.85 5.65 8.83", "F 2.95 5.65 8.83", "F 5.91 5.65 8.83", "F 8.88 5.65 8.83", "H 11.85 2.21 8.70", "H 5.92 2.21 8.70", "H 2.95 2.21 8.70", "H 8.88 2.21 8.70", "H 2.95 7.97 8.64", "H 11.85 7.97 8.64", "H 5.92 7.97 8.64", "H 8.88 7.97 8.64", "H 7.40 11.27 6.29", "H 10.37 11.27 6.29", "H 1.47 11.27 6.29", "H 4.43 11.27 6.29", "H 1.47 5.40 6.22", "H 4.43 5.40 6.22", "H 10.36 5.40 6.22", "H 7.40 5.40 6.22", "F 7.40 1.70 6.18", "F 10.36 1.70 6.18", "F 1.46 1.70 6.18", "F 4.43 1.70 6.18", "F 1.47 7.58 6.15", "F 7.40 7.58 6.15", "F 4.43 7.58 6.15", "F 10.36 7.58 6.15"], "others": ["Mg 7.40 10.25 8.49", "Mg 10.36 10.25 8.49", "Mg 1.47 10.26 8.49", "Mg 4.43 10.26 8.49", "Mg 1.46 4.48 8.44", "Mg 4.43 4.48 8.44", "Mg 10.36 4.48 8.44", "Mg 7.40 4.48 8.44", "O 2.95 3.10 8.35", "O 8.88 3.10 8.35", "O 11.85 3.10 8.35", "O 5.91 3.10 8.35", "O 2.95 8.89 8.34", "O 11.85 8.89 8.34", "O 5.91 8.89 8.34", "O 8.88 8.89 8.34", "O 7.40 10.31 6.41", "O 10.37 10.31 6.41", "O 1.47 10.31 6.41", "O 4.43 10.31 6.41", "O 1.47 4.44 6.37", "O 4.43 4.44 6.37", "O 10.36 4.44 6.37", "O 7.40 4.44 6.37", "Mg 2.95 8.88 6.26", "Mg 11.85 8.88 6.26", "Mg 5.91 8.88 6.26", "Mg 8.88 8.88 6.26", "Mg 2.95 3.00 6.26", "Mg 5.91 3.00 6.26", "Mg 11.85 3.00 6.26", "Mg 8.88 3.00 6.26", "O 5.91 2.98 4.19", "O 11.85 2.98 4.19", "O 2.95 2.98 4.19", "O 8.88 2.98 4.19", "O 11.85 8.90 4.19", "O 2.95 8.90 4.19", "O 5.91 8.90 4.19", "O 8.88 8.90 4.19", "Mg 7.40 1.42 4.13", "Mg 1.46 1.42 4.13", "Mg 4.43 1.42 4.13", "Mg 10.36 1.42 4.13", "Mg 1.46 7.35 4.12", "Mg 10.36 7.35 4.12", "Mg 7.40 7.35 4.12", "Mg 4.43 7.35 4.12", "Mg 1.46 10.42 4.10", "Mg 4.43 10.42 4.10", "Mg 7.40 10.42 4.10", "Mg 10.36 10.42 4.10", "Mg 7.40 4.49 4.09", "Mg 1.46 4.49 4.09", "Mg 4.43 4.49 4.09", "Mg 10.36 4.49 4.09", "O 11.85 11.85 4.09", "O 2.95 11.85 4.09", "O 5.91 11.85 4.09", "O 8.88 11.85 4.09", "O 11.85 5.92 4.08", "O 2.95 5.92 4.08", "O 5.91 5.92 4.08", "O 8.88 5.92 4.08"]}, "run_times": ["r²SCAN+rVV10 relaxation of the starting surface in our DFT code, with other functionals' single points (96 atoms): 592 s on 16 vCPUs (AMD EPYC).", "r²SCAN+rVV10 relaxations of a gas in our DFT code, with other functionals' single points, 3 runs (2 to 3 atoms): 746 to 1,851 s each on 8 vCPUs (AMD EPYC, Intel Xeon).", "relaxations with the treatment undone, on the learned potential PET-MAD-S (1.6): 36 s on 16 vCPUs (AMD EPYC).", "HSE06 single points in our DFT code, from r²SCAN+rVV10's states (96 atoms): 1,001 s on 32 vCPUs (AMD EPYC 9755).", "basin hopping on the learned potentials PET-MAD-XS and PET-MAD-S (1.6), 3 runs (128 atoms): 3,826 to 6,253 s each on 16 vCPUs (AMD EPYC).", "random changes to structures, with no calculation: 12 s on 4 vCPUs (Intel Xeon).", "relaxations with a learned potential, and not DFT, 3 runs (128 atoms): 2 to 28 s each on one shared H100.", "r²SCAN+rVV10 relaxations of a coverage's candidates in our DFT code, with other functionals' single points (128 atoms): 4,812 s on 16 vCPUs (AMD EPYC 9755).", "r²SCAN+rVV10 relaxations of the surfaces that products leave behind, in our DFT code, with other functionals' single points (125 atoms): 960 s on 16 vCPUs (AMD EPYC).", "HSE06 single points in our DFT code, from r²SCAN+rVV10's states (128 atoms): 110 s on one H100."]}